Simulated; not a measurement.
{"formula": "LiEuBi", "space_group": "Pnma", "property": "band gap", "method": {"name": "HSE06, without phonons or spin–orbit coupling", "program": "our DFT code", "known_error": "In our tests on three rock-salt chalcogenides of divalent europium, HSE06's gap was 1 to 1.5 eV narrower than the measured one, and we have no test on its other compounds."}, "notes": ["The least direct gap is taken within one spin.", "With divalent europium this gap depends on the code: VASP's is usually about 0.3 eV narrower than our DFT code's.", "Spin–orbit coupling, which is left out, may narrow or close this gap.", "In our tests on 266 insulators with bismuth, it took 0.45 eV off the gap in the median, and up to 1.7.", "HSE06's band edges were sought on its k-mesh, at points where the ground state's bands lie at or near their edges, and where its own levels pointed to a narrower gap. So a place that symmetry doesn't fix is usually taken from those bands, and is only rough.", "HSE06 with spin–orbit coupling isn't set up here for magnets.", "Coordinates of k are in the reciprocal axes of the conventional cell.", "The remaining notes are on the crystal's structure and ground state.", "r²SCAN can make the volume of a compound of divalent Eu 5% too small."], "caution": "The crystal's structure or ground state is in some doubt; see the notes after the results.", "values": {"band_gap_eV": 0.25, "gap_type": "indirect", "valence_top_at": "Γ", "conduction_bottom_at": "near k = (0.11, 0, 0)", "least_direct_gap_eV": 0.32, "least_direct_gap_at": "Γ", "band_gap_with_spin_orbit_eV": null}, "structure": {"cell": {"a": 7.923, "b": 4.841, "c": 8.463}, "sites": [["Li", "4c", 0.164, 0.25, 0.077], ["Eu", "4c", 0.0038, 0.25, 0.7116], ["Bi", "4c", 0.2732, 0.25, 0.4078]], "relaxed_in": "r²SCAN+rVV10", "starting_structure": "a calculated one from the Materials Project"}, "ground_state": {"method": "r²SCAN+rVV10", "program": "our DFT code", "energy_above_hull_meV_per_atom": 0, "band_gap_eV": 0.0, "band_gap_with_spin_orbit_eV": 0.0, "magnetic_order": "ferromagnetic"}, "notes_on_the_results": {"notes": ["At their nearest, the two edges' k-points lie 0.09 Å⁻¹ apart.", "Both edges belong to the majority spin.", "The remaining notes are on the crystal's structure and ground state.", "r²SCAN puts europium's filled 4f states too high, which often closes a gap, and then makes its magnetic order unreliable. In that functional the crystal's electrons nearly fill whole bands, so the real one may well be a semiconductor.", "Spin–orbit coupling takes the ground state's density of states at the Fermi level from 0.11 to 0.42 per eV per atom.", "r²SCAN+rVV10 can choose the wrong magnetic order in a metal."]}, "run_times": {"this_property": ["Our DFT code, HSE06 single point with band energies, 2 runs (12 atoms, 54 k-points, spin-polarised): 96 s (bands at 4 k-points) and 98 s (bands at 9 k-points) on 16 vCPUs (AMD EPYC).", "Our DFT code, PBEsol+U single point, 2 runs (12 atoms, 12 k-points, spin-polarised): 11 to 12 s each on 4 vCPUs (AMD EPYC).", "Our DFT code, PBEsol+U search for the lowest filling of the orbitals (12 atoms, 12 k-points, spin-polarised, light settings): 27 s on 4 vCPUs (AMD EPYC).", "Our DFT code, HSE06 single point with band energies (12 atoms, 54 k-points, bands at 9 k-points, spin-polarised): 6.3 min on 32 vCPUs (AMD EPYC).", "Together these used 4.3 vCPU-hours."]}}